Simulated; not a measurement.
{"formula": "Zr3InCN", "space_group": "P-3m1", "property": "optical response and colour of a metal", "method": {"name": "r²SCAN", "program": "dft", "known_error": "In our tests on 21 metals, its reflectance near 633 nm missed the measured one by 4 percentage points in the median, but by 19 to 28 in copper, TiN and AuAl₂, and in an earlier test by 38 in VN."}, "notes": ["The spectrum is that of independent particles, without local fields or spin–orbit coupling. The free electrons' damping isn't calculated, but taken as 0.1 eV. The transitions between bands are smeared by 0.1 eV, and their lifetimes, which would smooth peaks and dips, are left out.", "A reflectance is a flat surface's at normal incidence, and the colour is that of its mirror reflection in daylight. They and ε are means over polarisations. The film is free-standing and has that mean ε, and the sunlight is AM1.5G. The sphere is far smaller than the wavelength, and a value for a range is a mean over photon energy.", "The lowest plasmon is taken as the first energy at which ε₁ rises through zero with an ε₂ under 2, or under 5 if that zero is sharp. The strongest peak of energy loss can lie far higher. Over 8 eV ε₁ often grazes zero, so the plasmon can be many eV wide, and another zero could have counted. Its energy hasn't been tested against measurement."], "structure": {"cell": {"a": 3.327, "c": 20.214}, "sites": [["Zr", "1a", 0, 0, 0], ["Zr", "1b", 0, 0, 0.5], ["Zr", "2d", "1/3", "2/3", 0.125], ["Zr", "2d", "1/3", "2/3", 0.3722], ["In", "2c", 0, 0, 0.247], ["C", "2d", "1/3", "2/3", 0.5702], ["N", "2d", "1/3", "2/3", 0.9355]], "relaxed_in": "r²SCAN", "starting_structure": "a calculated one from the Open Quantum Materials Database"}, "values": {"unscreened_plasma_energy_of_free_electrons_eV": 2.79, "least_unscreened_plasma_energy_over_polarisations_eV": 1.5, "polarisation_of_plasmon_and_onset": "across c", "lowest_plasmon_eV": 14.54, "interband_onset_eV": null, "reflectance_percent": {"450 nm": 50, "550 nm": 54, "633 nm": 53, "650 nm": 53}, "permittivity_at_633_nm": {"ε1": 2.0, "ε2": 21}, "interband_ε2": {"0.5 eV": 57, "0.75 eV": 42, "1 eV": 33, "1.25 eV": 24, "1.5 eV": 27, "2 eV": 21, "3 eV": 12, "5 eV": 9.4}, "colour_CIELAB": {"L*": 78, "a*": 0, "b*": 3, "C*": 3}, "sunlight_absorbed_by_an_opaque_piece_percent": 45, "daylight_through_a_10_nm_film_percent": 24, "width_of_hyperbolic_range_eV": 0.0, "absorption_of_a_small_sphere_in_water_um2_per_um3": {"400 to 700 nm": 16, "700 to 1350 nm": 5.0}, "mean_interband_ε2_from_800_to_2500_nm": 35}, "ground_state": {"method": "r²SCAN", "program": "dft", "energy_above_hull_meV_per_atom": 33, "magnetic_order": "none"}, "notes_on_the_results": {"notes": ["The free electrons' plasma energy is 2.79 eV (3.3 across c and 1.5 along c). The plasmon is given for light polarised across c, where the crystal conducts best. That polarisation's ε₁ first rises through zero at 0.68 eV, but with an ε₂ of 47 that is too damped to count as a plasmon. The lowest zero that is sharp, or has little loss, is the plasmon at 14.54 eV.", "Up to 8 eV, the mean ε₂ of the transitions between bands has a local peak of 9.9 at 4.3 eV. For light polarised across c, the ε₂ of the transitions between bands is already over 1 at 0.3 eV, the lowest energy that is looked at, so no onset is given. A clear window, in which it stays under 1 just above the plasmon, is looked for only where the plasmon lies under 5 eV.", "At 633 nm, by axis, ε is −0.93 + 19i across c and 7.9 + 24i along c.", "The absorption of a small sphere of it in water has no strong, clear peak between 0.5 and 5 eV, but rises to 50 μm² per μm³ by 5 eV. The sphere's plasmon needs ε₁ near −3.5 and a small ε₂.", "From 1.59 eV to 2.18 eV, ε₁ is negative for one polarisation and positive for another, and that is the widest of several such stretches. But to count as hyperbolic it has to be larger in size than ε₂ in both, and no such range is 0.05 eV wide. Within that stretch it comes nearest at 1.76 eV, where ε is −2.9 + 22i across c and 6.9 + 20i along c."]}, "run_times": {"this_property": ["r²SCAN single point with independent-particle optics (12 atoms, 441 k-points, 148 bands, k·p interpolation between the k-points): 1.9 min on 4 vCPUs (AMD EPYC)."]}}